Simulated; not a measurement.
{"formula": "CdGaPS", "space_group": "R3m", "property": "self-trapping of a carrier as a small polaron", "of": {"carrier": "hole"}, "method": {"name": "r²SCAN supercell at one k-point, searched from several distortions in PBEsol, with the carrier's self-interaction avoided by taking its energy from an orbital of the distorted, neutral cell and its forces from a run with a twentieth of it", "program": "VASP 6.6.1, with our DFT code for the permittivities", "known_error": "In 34 cases in oxides and halides, of which only three were free holes, it agreed with measurement on whether a carrier traps itself."}, "notes": ["A starting distortion around a single atom was calculated for S and P, and for no other element.", "The remaining notes are on the crystal's structure and ground state.", "The gap in r²SCAN is typically 20 to 30% too narrow, by our tests."], "structure": {"cell": {"a": 3.949, "c": 19.997}, "sites": [["Cd", "3a", 0, 0, 0], ["Ga", "3a", 0, 0, 0.4949], ["P", "3a", 0, 0, 0.1261], ["S", "3a", 0, 0, 0.6112]], "relaxed_in": "r²SCAN", "starting_structure": "a calculated one, made by putting other elements into a structure from the Materials Project or the Crystallography Open Database and relaxing it with the learned potential PET-OMat"}, "values": {"trapping_energy_eV": 0.0}, "ground_state": {"method": "r²SCAN", "program": "our DFT code", "energy_above_hull_meV_per_atom": 39, "magnetic_order": "none"}, "notes_on_the_results": {"notes": ["The supercell has 48 atoms, and its images lie 10.6 Å apart. In that cell, at one mean-value k-point, away from Γ, VASP relaxed three starting distortions with PBEsol, in which none bound the hole, and then the likeliest of them with r²SCAN. In r²SCAN, at that k-point, the undistorted cell's highest filled orbital is 37% on S, 37% on P, 13% on Ga and 12% on Cd, counting only what lies within spheres about the atoms.", "No self-trapped hole was found. From the likeliest starting structure it spread too far to count as localised in both functionals, even when the forces that it exerts on the atoms were artificially increased. So the trapping energy is given as 0. A large polaron, wider than the cell, isn't ruled out."]}, "run_times": {"this_property": ["Our DFT code, r²SCAN single point (4 atoms, 108 k-points): 5 s on 4 vCPUs (AMD EPYC).", "Our DFT code, r²SCAN DFPT Γ-point phonons, permittivity and Born charges with their ground state (4 atoms, 196 k-points, 784-point k-mesh for the density and further k-points of its own for the field's response): 95 s on 4 vCPUs (AMD EPYC).", "pydefect, finite-size charge corrections: 2 s on 4 vCPUs (Intel Xeon)."]}}